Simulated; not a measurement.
{"fragment": "CF3C(O)CC(CF3)O", "formula": "C5O2F6", "face": "η₂-CuAl(001)", "about": "Part of a network of reactions for the thermal atomic layer deposition of CuAl on itself. The slab was cut from the crystal at rev-vdW-DF2's lattice (a = 12.064, b = 4.085, c = 6.914 Å), and is 11.3 Å thick, with its lowest 70% of atoms held and Al and Cu outermost. That cell is monoclinic, with β = 124.9°. In rev-vdW-DF2 it had the lowest surface energy of 43 endings of 6 low-index faces that aren't polar, each in its smallest cell, at chemical potentials midway between those of the film's equilibria with its two neighbouring solids. In rev-vdW-DF2's tests of this slab with Cl, CO and an adatom, a finer k-mesh than the energies' moved an energy of adsorption by up to 0.02 eV (1.6%), a wider cell (where the site was the same) by 0.01 eV (1.1%), and more held layers by 0.05 eV (3.6%), where the percentages are of those energies' mean size. The film is taken to be this form of the crystal, though it may grow in another, or be amorphous.", "method": "Plane-wave PAW DFT. rev-vdW-DF2 made the structures and vibrations, from starts that learned potentials proposed, and r²SCAN+rVV10, optB88-vdW and RPBE are single points on those structures. optB88-vdW is close kin to rev-vdW-DF2, so their agreement shows little, and RPBE has no dispersion, so it binds large fragments too weakly. A star marks what is adsorbed. Each fragment is alone in its cell on a clean face, where a film that grows is crowded and rough. Energies are electronic, with no zero-point energy unless they say so. The slab is Al72Cu66, with its lowest 96 atoms held, in a cell of 1.48 nm² by 30 Å, with a dipole correction. Its k-mesh is 2×2 shifted for structures and 3×3 shifted for energies, which are extrapolated from a Gaussian smearing of 0.2 eV. Each energy had a search for lower electronic states. rev-vdW-DF2's also tested for a magnet, and the other methods have spin only where it found one. Free molecules and solids were relaxed in rev-vdW-DF2 too, in cells and meshes of their own, and each method has one cutoff for them and the slab. Atoms count as bonded within 1.22 times the sum of their covalent radii plus 0.1 Å, and hollows of different stacking aren't told apart. Wavenumbers are with the slab held still, so by the reduced mass the stretch of a bond to one of its atoms is too low, by up to about half where that atom is much the lighter.", "search": "The learned potential PET-MAD relaxed 112 starts, which were made by docking it at random sites. It then tried 96 changes to the lowest. Another learned potential relaxed 144 more starts. DFT relaxed 4 of the proposed structures.", "known_errors": ["Against 9 binding energies of H, O and small molecules on Ru, Rh and Ir, derived from measurements, the mean absolute error was 0.33 eV (29% of the mean size) in rev-vdW-DF2, 0.49 (43%) in r²SCAN+rVV10, 0.33 (29%) in optB88-vdW and 0.29 (25%) in RPBE. In rev-vdW-DF2, all of them were too strong. RPBE's error is mostly that of NH₃ and two alkanes, which it binds too weakly or not at all. In rev-vdW-DF2, 7 differences between them of over 0.2 eV (0.61 on average) were 25% off, and 100% had the right sign. So rev-vdW-DF2 missed our pass mark (0.2 eV and 25%, with differences under 50% off and 85% right in sign). Trends between faces are barely tested. No measured case had a halogen, a precursor or a large ligand, or was on Mo or a compound.", "A random 75 early fragments were searched again, about three times as hard and from another seed. In rev-vdW-DF2 that found a state over 0.1 eV lower (3% of a mean formation energy) in 6 of them, by at most 0.8 eV. The larger ones among them had had about 50 to 65 starts on PET-MAD, where later ones have 112."], "first_starts_that_became_something_else_on_PET-MAD": {"CF2C(O)CC(CF3)O* + F*": 37, "CF2C(O)CC(CF2)O* + 2 F*": 2, "cyclo[C(C(CF3)(O))C(O)CF]* + 2 F*": 1, "CF2CCC(CF3)O* + F* + O*": 1, "others": 1}, "formation_energy_eV": {"reaction": "2 H2O(g) + 5 CH4(g) + 6 HF(g) → CF3C(O)CC(CF3)O* + 15 H2(g)", "rev-vdW-DF2": 7.58, "r²SCAN+rVV10": 8.3, "optB88-vdW": 7.05, "RPBE": 10.33, "range": "3.28 eV, 39% of their mean size (1.25 eV without RPBE)", "signs": "agree"}, "in_rev-vdW-DF2": {"bonded": "O to 1 Al (×2); C to 1 Al", "bonds_to_the_slab_Å": {"O1–Al(s)": [1.8], "C3–Al(s)": [2.1], "O5–Al(s)": [1.89]}, "own_bonds_Å": {"O1–C2": 1.32, "C2–C3": 1.36, "C3–C4": 1.41, "C4–O5": 1.29, "C4–C6": 1.54, "C6–F7": 1.34, "C6–F8": 1.37, "C6–F9": 1.35, "C2–C10": 1.53, "C10–F11": 1.35, "C10–F12": 1.35, "C10–F13": 1.36}, "bader_charge_e": -1.96, "bader_charges_e": {"O1": -1.34, "C2": 0.68, "C3": -0.54, "C4": 0.78, "O5": -1.28, "C6": 1.76, "F7": -0.63, "F8": -0.64, "F9": -0.61, "C10": 1.73, "F11": -0.62, "F12": -0.63, "F13": -0.63}, "work_function_eV": {"clean": 4.1, "with_it": 4.78}, "largest_move_of_a_slab_atom_Å": 0.43, "structure_Å": "O1 0.00 0.00 1.83; C2 0.16 -1.16 2.44; C3 -0.25 -2.38 1.99; C4 0.22 -3.63 2.42; O5 1.22 -4.21 1.85; C6 -0.49 -4.50 3.47; F7 -1.51 -3.85 4.04; F8 -0.99 -5.64 2.90; F9 0.38 -4.89 4.43; C10 1.01 -1.01 3.70; F11 0.43 -0.14 4.57; F12 1.20 -2.18 4.36; F13 2.24 -0.52 3.40; Al(s) 0.72 0.28 0.20; Al(s) -1.33 -2.59 0.20; Al(s) 2.03 -3.63 0.24"}, "run_times": ["a search for a fragment's poses with the learned potential PET-MAD (151 atoms): 1,558 s on 16 vCPUs (AMD EPYC).", "relaxations with a learned potential, and not DFT (151 atoms): 22 s on one shared H100.", "rev-vdW-DF2 relaxation of a slab, 5 runs (138 to 151 atoms): 83 to 1,441 s each on 16 vCPUs (AMD EPYC, Intel Xeon).", "rev-vdW-DF2 single point on a slab, with a search for lower electronic states, 2 runs (138 atoms): 58 to 892 s each on 16 vCPUs (AMD EPYC, Intel Xeon).", "r²SCAN+rVV10 single point on a slab, with a search for lower electronic states, 2 runs (138 to 151 atoms): 311 to 425 s each on 16 vCPUs (AMD EPYC).", "optB88-vdW single point on a slab, with a search for lower electronic states, 2 runs (138 to 151 atoms): 238 to 325 s each on 16 vCPUs (Intel Xeon).", "RPBE single point on a slab, with a search for lower electronic states, 2 runs (138 to 151 atoms): 166 to 221 s each on 16 vCPUs (Intel Xeon).", "a run of the DFT code that needed more memory (151 atoms): 664 s on 16 vCPUs (AMD EPYC).", "rev-vdW-DF2 single point on a slab, with a search for lower electronic states (151 atoms): 349 s on 32 vCPUs (AMD EPYC).", "rev-vdW-DF2 force constants of an adsorbate by finite differences in the DFT code, 3 runs (151 atoms): 860 to 1,036 s each on 16 vCPUs (AMD EPYC, Intel Xeon)."]}